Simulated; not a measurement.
{"formula": "CdGa2Po4", "space_group": "I-4", "property": "effective masses", "method": {"name": "r²SCAN+rVV10 without spin–orbit coupling or phonons, as the bare bands' conductivity masses, averaged over each edge's carriers at 300 K", "program": "The DFT code and BoltzTraP2 26.3.1", "known_error": "In our tests on two lead chalcogenides, of whose gaps spin–orbit coupling takes much, masses without it were about four times the measured ones or more."}, "notes": ["A carrier's mass is the harmonic mean over directions.", "The distance to the next band is the least at one k-point, among the states within 0.1 eV of the edge.", "Spin–orbit coupling splits a degenerate valence top, and can make the holes' density-of-states mass lighter.", "The remaining notes are on the crystal's structure and ground state.", "Nearly all the compounds of Po from which the hull is built are copies of like elements' compounds, so a missing competing phase is likelier than usual.", "Without spin–orbit coupling, the gap in r²SCAN+rVV10 of a compound of Pb, Bi or Po can be far wider than the real one, as it is in PbTe and Bi₂Te₃.", "With spin–orbit coupling a gap in r²SCAN+rVV10 is usually too narrow, so it needn't be nearer the real one than the gap without."], "caution": "Some of these results are doubtful; see the notes after them.", "values": {"electron_mass_mₑ": 0.055, "electron_masses_by_direction_mₑ": {"in the ab plane": 0.044, "along c": 0.11}, "electron_density_of_states_mass_mₑ": 0.053, "effective_density_of_conduction_states_at_300_K_per_cm3": 3.1e+17, "conduction_bottom_at": "Γ", "distance_to_the_next_conduction_band_eV": 1.0, "hole_mass_mₑ": 0.4, "hole_masses_by_direction_mₑ": {"in the ab plane": 0.38, "along c": 0.46}, "hole_density_of_states_mass_mₑ": 0.85, "effective_density_of_valence_states_at_300_K_per_cm3": 2e+19, "valence_top_at": "Γ", "distance_to_the_next_valence_band_eV": 0.0}, "structure": {"cell": {"a": 6.312, "c": 12.169}, "sites": [["Cd", "2a", 0, 0, 0], ["Ga", "2b", 0, 0, 0.5], ["Ga", "2c", 0, 0.5, 0.25], ["Po", "8g", 0.2187, 0.2555, 0.6406]], "relaxed_in": "r²SCAN+rVV10", "starting_structure": "a guess, made by putting other elements into another crystal's structure, with its cell estimated from like compounds, by learned potentials and a fit to DFT's volumes"}, "ground_state": {"method": "r²SCAN+rVV10", "program": "dft", "energy_above_hull_meV_per_atom": 0, "magnetic_order": "none"}, "notes_on_the_results": {"notes": ["Spin–orbit coupling, which is left out, takes much of HSE06's gap, so the real masses may be far from these, and even several times lighter.", "Two bands meet at the valence top, to within 5 meV.", "With spin–orbit coupling HSE06 leaves little or no gap, so the real crystal may be a semimetal without these band edges."]}, "run_times": {"this_property": ["r²SCAN+rVV10 single point with band energies (7 atoms, 5×5×5 k-mesh, bands at 39 k-points): 74 s on 4 vCPUs (Intel Xeon).", "r²SCAN+rVV10 single point with band energies, 5 runs (7 atoms, 5×5×5 k-mesh): from 55 s to 85 s (both of those: bands at 263 k-points) on 16 vCPUs (Intel Xeon), summing to 5.9 min.", "BoltzTraP2, band interpolation and Boltzmann transport (7 atoms, 4 bands, 721 irreducible k-points): 23 s on 4 vCPUs (AMD EPYC).", "Together these used 1.7 vCPU-hours."]}}